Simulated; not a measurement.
{"formula": "AuSbCl6", "space_group": "P-1", "property": "Mössbauer parameters", "of": {"nucleus": "121Sb"}, "method": {"name": "r²SCAN+rVV10", "program": "dft", "known_error": "In our tests its isomer shifts missed 16 measured ones by 0.5 mm/s on average, and its quadrupole couplings missed 83 measured ones of various elements, three of them Sb's, by 10% in the median."}, "notes": ["The parameters are for atoms at rest. Velocities are for the γ ray of 37.13 keV. The coupling is eQVzz, for the ground level's tabulated quadrupole moment Q of −543 mb (Stone, IAEA, INDC(NDS)-0833, 2021).", "The isomer shift is against InSb, from the density at the nucleus by a straight line that is fitted to the measured shifts of 16 sites. In our tests that line put InSb itself at +0.47 mm/s, and not at zero. How well it ranks similar crystals hasn't been tested.", "Spin–orbit coupling is left out, which can move the gradients at and beside Au and Sb. In our tests it moved some heavy elements' by next to nothing, and Bi's in Bi₂Se₃ by over half.", "The remaining notes are on the crystal's structure and ground state.", "In our tests on compounds of Rh, Ir, Pd, Pt or Au with oxygen or a halogen, the gap in r²SCAN+rVV10 was typically 30 to 50% narrower than HSE06's, which may itself be too wide."], "structure": {"cell": {"a": 6.38, "b": 6.746, "c": 6.187, "alpha": 69.42, "beta": 60.84, "gamma": 71.93}, "sites": [["Au", "1a", 0, 0, 0], ["Sb", "1e", 0.5, 0.5, 0], ["Cl", "2i", 0.1328, 0.7215, 0.2754], ["Cl", "2i", 0.2499, 0.2752, 0.0481], ["Cl", "2i", 0.4615, 0.7235, 0.6233]], "relaxed_in": "r²SCAN+rVV10", "starting_structure": "a calculated one from the Alexandria database"}, "values": {"sites": {"Sb": {"isomer_shift_mm_per_s": 2.88, "quadrupole_coupling_mm_per_s": -7.06, "Vzz_1e21_V_per_m2": 16.1, "asymmetry": 0.04, "Vzz_axis": "towards a neighbouring Cl"}}}, "ground_state": {"method": "r²SCAN+rVV10", "program": "dft", "energy_above_hull_meV_per_atom": 40, "magnetic_order": "none"}, "notes_on_the_results": {"notes": ["By Löwdin's projections, Sb's valence shell holds 1.35 s and 2.15 p electrons, of which the p orbital along the axis of Vzz holds 0.70 electrons, and the two across it 0.72 each on average. These counts move charge from anions to cations, so they compare only between sites with like neighbours, and to about 0.03 electron. In our tests an imbalance of under 0.2 electron followed the gradient poorly. In a few test crystals an s electron was worth about −19 mm/s of shift, and a p electron +1."]}, "run_times": {"this_property": ["r²SCAN+rVV10 single point with electric field gradients (8 atoms, 180 k-points): 11 s on 16 vCPUs (Intel Xeon).", "r²SCAN+rVV10 single point (8 atoms, 180 k-points): 10 s on 16 vCPUs (Intel Xeon).", "Together these used 5.6 vCPU-minutes."]}}